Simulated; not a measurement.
{"formula": "AuS", "space_group": "C2/m", "property": "refractive index and optical absorption", "method": {"name": "r²SCAN+rVV10 by independent particles, moved to HSE06's gap, without excitons, local fields, phonons or spin–orbit coupling", "program": "dft", "known_error": "In our tests on 54 crystals with direct gaps over 1.2 eV, it missed the refractive index measured below the gap by 3% on average, while Abbe numbers were about a quarter too high, and absorption near the edge was often only half the measured."}, "notes": ["Local fields would lower the index and the absorption most for light polarised perpendicular to its layers. In our tests on four layered semiconductors, that index less the one within the layers was 0.2 to 0.6 too high, so a large birefringence may be half the real one, and a small one many times too small or of the wrong sign. If p, d or f levels of Au form a band edge, spin–orbit coupling mixes them, which can shrink the spread between polarisations.", "Coordinates of k are in the reciprocal axes of the conventional cell."], "caution": "Some of these results are doubtful; see the notes after them.", "structure": {"cell": {"a": 8.185, "b": 3.503, "c": 6.198, "beta": 103.96}, "sites": [["Au", "2a", 0, 0, 0], ["Au", "2d", 0, 0.5, 0.5], ["S", "4i", 0.1454, 0, 0.7253]], "relaxed_in": "r²SCAN+rVV10", "starting_structure": "a calculated one from the Open Quantum Materials Database"}, "values": {"refractive_index_at_long_wavelengths": 3.25, "electronic_permittivity": 10.5, "refractive_index_at_589_nm": 4.38, "refractive_index_at_589_nm_by_polarisation": {"at 25° from a": 2.95, "at 39° from c": 4.7, "along b": 5.22}, "birefringence_at_long_wavelengths": 0.96, "birefringence_at_589_nm": 2.263, "abbe_number": null, "onset_of_direct_absorption_at_1_per_μm_eV": 1.9, "onset_above_band_gap_eV": 0.93, "onset_of_direct_absorption_at_10_per_μm_eV": 1.99, "direct_absorption_at_589_nm_per_μm": 14, "efficiency_of_an_ideal_solar_cell_0.5_μm_thick_by_direct_absorption_percent": 10.2}, "ground_state": {"method": "r²SCAN+rVV10", "program": "dft", "energy_above_hull_meV_per_atom": 0, "magnetic_order": "none"}, "notes_on_the_results": {"notes": ["Every transition is moved up by 0.59 eV, which makes the least direct gap 1.90 eV, as in HSE06. The band gap in HSE06 is 0.97 eV, and without phonons nothing is absorbed between the two.", "The transition across r²SCAN+rVV10's least direct gap, at a point near k = (0.9, 0.27, 0.08), is allowed: its Kane energy 2|p|²/m is 1.8 eV, as a mean over polarisations.", "Some polarisation reaches 1 per μm at 1.90 eV, and at 2.24 eV all of them do, a spread of 0.34 eV.", "Up to 9 eV, the mean ε₂, smoothed, has peaks of 18 at 2.6 eV and 11 at 6.3 eV.", "Light of 589 nm lies above the direct gap, so the index there is the real part of a complex one, which we haven't tested and which can change fast with the wavelength. The mean index doesn't rise from 656 nm to 486, where it is 4.36 and 4.27, so it has no Abbe number.", "Sunlight (AM1.5G) offers 49.6 mA/cm² above the band gap of 0.97 eV, of which a film 500 nm thick on a mirror, with no reflection at its front, absorbs 16.9. With only the radiative loss of a perfect absorber with that gap, a film's efficiency would be 10.2%. That counts only direct absorption. With so indirect a gap a real film also absorbs with a phonon's help, as silicon does, and could be far more efficient.", "The onsets share the error of HSE06's gap. In our tests on 27 semiconductors to which it gave under 1 eV, HSE06 missed the measured gap by 0.2 eV on average.", "The remaining notes are on the crystal's structure and ground state.", "At its size, the gap in r²SCAN+rVV10 is typically 20 to 40% too narrow, by our tests, and can be under half the real one."]}, "run_times": {"this_property": ["HSE06 single point with band energies (4 atoms, 192 k-points, bands at 7 k-points): 32 s on 16 vCPUs (Intel Xeon).", "r²SCAN+rVV10 single point with independent-particle optics, 2 runs (4 atoms, 400 k-points): 22 s (1 k-point for the optics, 7 empty bands) and 7.2 min (18 empty bands) on 4 vCPUs (Intel Xeon).", "Together these used 39 vCPU-minutes."]}}